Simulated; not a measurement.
{"formula": "ZrO2", "space_group": "Pnma", "property": "spin–orbit splittings at the band edges", "method": {"name": "r²SCAN with spin–orbit coupling", "program": "dft", "known_error": "In our tests on 11 semiconductors with no atom heavier than tellurium, r²SCAN's split-off energies were typically 5% under the measured ones (in Carrier and Wei, arXiv:cond-mat/0403409), while its gaps are usually too narrow, and its spin splittings have had only one test against measurement (Sakano et al., arXiv:1205.3005)."}, "notes": ["The bands, and so the gap, were made self-consistent with spin–orbit coupling, with no atom moved.", "The crystal has an inversion, which with time reversal keeps every level twofold, so no band's spins are split.", "The remaining notes are on the crystal's structure and ground state.", "The gap in r²SCAN is typically 20 to 30% too narrow, by our tests."], "caution": "The crystal's structure or ground state is in some doubt; see the notes after the results.", "values": {"r²SCAN_gap_without_the_coupling_eV": 4.41, "r²SCAN_gap_with_the_coupling_eV": 4.41, "valence_top_at": "Γ", "conduction_bottom_at": "Γ", "valence_spin_splitting_meV": 0, "valence_spin_splitting_coefficient_α_eV_Å": 0, "conduction_spin_splitting_meV": 0, "conduction_spin_splitting_coefficient_α_eV_Å": 0}, "measured": ["Measured on ZrO2 (P21/c): band gap 5.5 eV.", "Measured on ZrO2 (phase not stated): band gap 5.8 eV (gate oxide).", "Measured on ZrO2 (phase not stated): band gap 5.8 eV (indirect)."], "structure": {"cell": {"a": 20.037, "b": 3.264, "c": 4.949}, "sites": [["Zr", "4c", 0.071, 0.25, 0.001], ["Zr", "4c", 0.3101, 0.25, -0.0006], ["O", "4c", 0.1435, 0.25, 0.3045], ["O", "4c", 0.2365, 0.25, 0.6921], ["O", "4c", 0.3851, 0.25, 0.2925], ["O", "4c", 0.4767, 0.25, 0.6861]], "relaxed_in": "r²SCAN", "starting_structure": "a calculated one from the Materials Project"}, "ground_state": {"method": "r²SCAN", "program": "dft", "energy_above_hull_meV_per_atom": 105, "magnetic_order": "none"}, "notes_on_the_results": {"notes": ["Without the coupling, neither edge is a threefold level that lies clear of the other bands, so no split-off energy is given.", "The remaining notes are on the crystal's structure and ground state.", "The crystal's relaxation moved far from the starting structure.", "The crystal lies 105 meV per atom above another structure of this formula, a measured one (COD 2300296) in space group P2_1/c."]}, "run_times": {"this_property": ["r²SCAN+SOC single point with band energies (24 atoms, 30 k-points, with a search for the band edges over many further k-points): 36 s on 16 vCPUs (Intel Xeon)."]}}